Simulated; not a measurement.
{"step": "CH3CH2CH3* → CH3CH2CH2* + H*", "face": "θ-CuAl₂(101)", "about": "Part of a network of reactions for the thermal atomic layer deposition of CuAl2 on itself. The slab was cut from the crystal at rev-vdW-DF2's lattice (a = 6.044, c = 4.870 Å), and is 6.3 Å thick, with its lowest 42% of atoms held and Al and Cu outermost. In rev-vdW-DF2 its surface energy is 20% above that of the lowest face that was tried, (001), at chemical potentials midway between those of the film's equilibria with its two neighbouring solids. In rev-vdW-DF2's tests of this slab with Cl, CO and an adatom, a finer k-mesh than the energies' moved an energy of adsorption by up to 0.03 eV (2.5%), a wider cell (where the site was the same) by 0.01 eV (1.1%), and more held layers by 0.11 eV (10.4%), where the percentages are of those energies' mean size. By rev-vdW-DF2's static energies this ending would take up more Al even at the film's Al-poor limit, so a lone fragment here binds to a face that would probably be partly covered. The film is taken to be this form of the crystal, though it may grow in another, or be amorphous.", "method": "Plane-wave PAW DFT in our DFT code. rev-vdW-DF2 made the structures and vibrations, from starts that learned potentials proposed, and r²SCAN+rVV10, optB88-vdW and RPBE are single points on those structures. optB88-vdW is close kin to rev-vdW-DF2, so their agreement shows little, and RPBE has no dispersion, so it binds large fragments too weakly. A star marks what is adsorbed. Each fragment is alone in its cell on a clean face, where a film that grows is crowded and rough. Energies are electronic, with no zero-point energy unless they say so. The slab is Al48Cu24, with its lowest 30 atoms held, in a cell of 1.41 nm² by 25 Å, with a dipole correction. Its k-mesh is 2×2 shifted for structures and 3×3 shifted for energies, which are extrapolated from a Gaussian smearing of 0.2 eV. Each energy had a search for lower electronic states. rev-vdW-DF2's also tested for a magnet, and the other methods have spin only where it found one. Wavenumbers are with the slab held still, so by the reduced mass the stretch of a bond to one of its atoms is too low, by up to about half where that atom is much the lighter. Reactants and products are each at their lowest found, and apart, from runs that aren't among those timed here. Free molecules and solids were relaxed in rev-vdW-DF2 too, in cells and meshes of their own, and each method has one cutoff for them and the slab. Atoms count as bonded within 1.22 times the sum of their covalent radii plus 0.1 Å, and hollows of different stacking aren't told apart.", "search": "The learned potential PET-MAD began 18 scans and 40 guesses with the bonds half made, and refined the lowest, which it also tried at 24 other places. Another learned potential climbed from 32 copies of the lowest tops. DFT tried 4 of the lowest paths, and a lower one may exist. Moves between sites and conformers are taken to be faster than the step. One calculator jumped between all these structures, which is the likely cause of any warning on its trajectory's energy.", "known_errors": ["Against 15 barriers of small molecules on Ru, Rh, Ir and NiAl, derived from measurements (three are those of functionals that match molecular beams, one of them RPBE), the mean absolute error was 0.41 eV (46% of the mean size) in rev-vdW-DF2, 0.50 (55%) in r²SCAN+rVV10, 0.35 (39%) in optB88-vdW and 0.16 (18%) in RPBE. On average rev-vdW-DF2 put the 7 from the gas 0.56 eV (77%) too low, the 5 splittings on the surface 0.29 eV (31%) too low and the 3 recombinations 0.28 eV (22%) too high. In rev-vdW-DF2, 29 differences between them of over 0.2 eV (0.87 on average) were 58% off, and 86% had the right sign. So rev-vdW-DF2 missed our pass mark (0.2 eV and 25%, with differences under 50% off and 85% right in sign). RPBE met it. Trends between faces are barely tested. No measured case had a halogen, a precursor or a large ligand, or was on Mo or a silicide.", "A random 162 steps were searched again on PET-MAD alone, about three times as hard and from another seed. In rev-vdW-DF2 its top was over 0.1 eV lower (about 14% of a typical barrier) in 24, and that much higher in 11. Only 10 of the lower ones were converged saddles that lead to the products, and those were at most 0.5 eV lower.", "As a test of the program alone, VASP made r²SCAN+rVV10 single points on the same structures for 1099 steps of smaller fragments without spin. Its barriers differed from our DFT code's by a mean 0.004 eV (0.6% of their mean size), and by at most 0.03."], "outcome": "The top is a saddle that was converged on DFT's forces, with a negative curvature along its mode. DFT relaxations from its two sides gave the structures before and after it. Those could stop at 0.05 eV/Å, so either may be a shelf and no true minimum.", "top_above_the_reactants_eV": {"rev-vdW-DF2": 1.59, "r²SCAN+rVV10": 1.49, "optB88-vdW": 1.65, "RPBE": 1.86, "range": "0.37 eV, 22% of their mean size (0.16 eV without RPBE)"}, "top_above_the_free_molecule_eV": {"rev-vdW-DF2": 1.31, "r²SCAN+rVV10": 1.21, "optB88-vdW": 1.31, "RPBE": 2.0, "range": "0.79 eV, 54% of their mean size (0.10 eV without RPBE)", "signs": "agree"}, "reaction_energy_eV": {"rev-vdW-DF2": 0.19, "r²SCAN+rVV10": -0.05, "optB88-vdW": 0.2, "RPBE": 0.42, "range": "0.47 eV, 219% of their mean size (0.25 eV without RPBE)", "signs": "differ"}, "rates": {"about": "By transition-state theory, at kT/h over the highest in free energy of the top and the two sides, with no tunnelling, diffusion or count of equivalent paths. Where two fragments meet, a constant is per site, and is to be multiplied by both coverages. The adsorbate's atoms vibrate harmonically on a rigid slab, with imaginary modes and those under 50 cm⁻¹ raised to that, which understates the entropy of what is loosely bound.", "°C": [200, 300, 400], "forward": {"rev-vdW-DF2_zero_point_change_to_the_top_eV": -0.18, "rev-vdW-DF2_prefactor_over_the_top_at_300_°C_per_s": "2.6e+11", "log10_rate_constant_per_s": {"rev-vdW-DF2": [-3.6, -0.9, 0.9], "r²SCAN+rVV10": [-2.6, -0.1, 1.6], "optB88-vdW": [-4.3, -1.5, 0.4], "RPBE": [-6.5, -3.4, -1.2], "range": [3.9, 3.3, 2.8], "range_without_RPBE": [1.7, 1.4, 1.2]}}, "backward": {"rev-vdW-DF2_zero_point_change_to_the_top_eV": -0.04, "rev-vdW-DF2_prefactor_over_the_top_at_300_°C_per_s": "5.5e+12", "log10_rate_constant_per_s": {"rev-vdW-DF2": [-1.8, 0.8, 2.6], "r²SCAN+rVV10": [-3.3, -0.5, 1.5], "optB88-vdW": [-2.3, 0.3, 2.2], "RPBE": [-2.3, 0.4, 2.3], "range": [1.5, 1.3, 1.1], "range_without_RPBE": [1.5, 1.3, 1.1]}}, "from_the_gas": {"about": "Of an ideal gas that is trapped at every collision, and then either leaves or takes this step, on 15 sites a nm².", "collisions_per_site_and_s_at_10_Pa": [12000.0, 11000.0, 10000.0], "log10_chance_per_collision": {"rev-vdW-DF2": [-16.0, -13.7, -12.0], "r²SCAN+rVV10": [-14.9, -12.8, -11.3], "optB88-vdW": [-16.0, -13.7, -12.0], "RPBE": [-23.3, -19.7, -17.2], "range": [8.4, 6.9, 5.9], "range_without_RPBE": [1.1, 0.9, 0.7]}}}, "in_rev-vdW-DF2": {"apart": {"CH3CH2CH3*": "no bond to the slab", "CH3CH2CH2*": "C to 1 Al", "H*": "H to 1 Al and 1 Cu"}, "along_the_path": {"before": {"eV_against_the_top_on_the_structures_mesh": -1.49, "parting_C1–H3_Å": 1.1, "bonded": "no bond to the slab"}, "top": {"eV_against_the_top_on_the_structures_mesh": 0.0, "parting_C1–H3_Å": 1.64, "bonded": "C to 1 Al; H to 1 Al and 1 Cu"}, "after": {"eV_against_the_top_on_the_structures_mesh": -1.04, "parting_C1–H3_Å": 2.91, "bonded": "C to 1 Al; H to 1 Al and 1 Cu"}}, "at_the_top": {"bonds_to_the_slab_Å": {"C1–Al(s)": [2.28], "H3–Cu(s)": [1.71], "H3–Al(s)": [1.77]}, "own_bonds_Å": {"C1–C5": 1.52, "C5–C8": 1.53}, "bader_charge_e": -0.55, "bader_charges_e": {"C1": -0.38, "C5": 0.07, "C8": 0.01}, "work_function_eV": {"clean": 4.6, "with_it": 4.25}, "d_band_centre_of_the_bonded_atoms_when_clean_eV": -3.3, "largest_move_of_a_slab_atom_Å": 0.16, "wavenumbers_cm-1": "938i 50 60 97 122 218 240 301 357 549 741 785 866 933 979 1036 1086 1160 1242 1305 1318 1362 1401 1420 1435 1443 2898 2912 2920 2939 2973 3008 3009", "structure_Å": "C1 0.00 0.00 2.21; H2 -0.75 0.80 2.33; H3 0.76 -0.72 0.95; H4 -0.49 -0.97 2.40; C5 1.25 0.26 3.03; H6 0.98 0.20 4.10; H7 1.99 -0.54 2.85; C8 1.88 1.62 2.74; H9 2.76 1.80 3.37; H10 2.22 1.69 1.69; H11 1.16 2.44 2.91; Al(s) 0.01 0.57 0.00; Cu(s) 1.55 -1.48 -0.36"}}, "notes": ["In RPBE the reactant lies above the free molecule at this structure, so that method's rates here mean little.", "No barrier was sought between the gas and its adsorbed state."], "run_times": ["a search for a fragment's poses with the learned potential PET-MAD (83 atoms): 598 s on 16 vCPUs (Intel Xeon).", "a search for a step's saddles with the learned potential PET-MAD (83 atoms): 1,229 s on 16 vCPUs (AMD EPYC).", "rev-vdW-DF2 search for a saddle and its ends in our DFT code, with the learned potential PET-MAD choosing the steps, 2 runs (83 atoms): 632 to 883 s each on 16 vCPUs (AMD EPYC).", "rev-vdW-DF2 relaxation of a slab in our DFT code (72 atoms): 53 s on 16 vCPUs (Intel Xeon).", "rev-vdW-DF2 single point on a slab in our DFT code, with a search for lower electronic states, 3 runs (72 to 83 atoms): 18 to 295 s each on 16 vCPUs (AMD EPYC, Intel Xeon).", "r²SCAN+rVV10 single point on a slab in our DFT code, with a search for lower electronic states, 2 runs (72 to 83 atoms): 138 to 322 s each on 16 vCPUs (AMD EPYC, Intel Xeon).", "optB88-vdW single point on a slab in our DFT code, with a search for lower electronic states, 2 runs (72 to 83 atoms): 32 to 71 s each on 16 vCPUs (Intel Xeon).", "RPBE single point on a slab in our DFT code, with a search for lower electronic states, 2 runs (72 to 83 atoms): 27 to 79 s each on 16 vCPUs (AMD EPYC, Intel Xeon).", "searches for saddles and their ends with a learned potential, and not DFT (83 atoms): 7 s on one shared H100.", "rev-vdW-DF2 force constants of an adsorbate by finite differences in our DFT code, 2 runs (83 atoms): 428 to 955 s each on 16 vCPUs (AMD EPYC, Intel Xeon)."]}